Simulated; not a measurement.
{"formula": "CaAs", "space_group": "P-62m", "property": "point defect", "of": {"defect": "N on As's site", "site": ["As", "2e", 0, 0, 0.2879]}, "method": {"name": "HSE06 supercell at one k-point, with the atoms held where r²SCAN+rVV10 left them after a search in PBEsol, and corrected for its size", "program": "VASP 6.6.1, with our DFT code for the band gap and the permittivities, and pydefect 0.10.1 for the correction", "known_error": "This sort of defect wasn't checked systematically, but donors' levels deeper than 0.1 eV were 0.3 eV from measured ones on average, and anion vacancies' 0.5 eV; those tests had no host whose gap r²SCAN closes."}, "notes": ["An electron that might trap itself beside it wasn't sought. Only the nearest neighbours are listed, so longer bonds may be left out."], "caution": "The crystal's structure or ground state is in some doubt; see the notes after the results.", "structure": {"cell": {"a": 7.831, "c": 5.884}, "sites": [["Ca", "3f", 0.3156, 0, 0], ["Ca", "3g", 0.6496, 0, 0.5], ["As", "2e", 0, 0, 0.2879], ["As", "4h", "1/3", "2/3", 0.2171]], "relaxed_in": "r²SCAN+rVV10", "starting_structure": "a measured one from the Crystallography Open Database"}, "values": {"host_band_gap_eV": 0.39, "stable_charges": [0], "transition_levels": []}, "ground_state": {"method": "r²SCAN+rVV10", "program": "our DFT code", "energy_above_hull_meV_per_atom": 0, "magnetic_order": "none"}, "notes_on_the_results": {"notes": ["Charges from +2 to −2 were calculated, in a supercell of 48 atoms whose images lie 9.8 Å apart. There, at one mean-value k-point, away from Γ, VASP relaxed 18 defect structures with PBEsol, and then, with r²SCAN+rVV10, the best at each charge that the defect held. A relaxation stops, often at its first step in the second functional, once it is predicted to gain under 4 meV more in the first or 8 meV in the second, and that gain is counted. One that runs out of steps may have up to 50 meV left. The size correction (after Kumagai and Oba) uses a static permittivity of 9.9 to 18.8 by axis. That permittivity may not be converged. Of two sites it is on the one that is lowest at a charge of 0, by 0.02 eV in PBEsol. Its other charges were started only there, and on another site its levels may differ.", "VASP then ran HSE06 on three of the defect's structures and on the perfect cell, with the atoms held. Those are the states that were stable in r²SCAN or might become so, and the hybrid hasn't tested any other charge. The valence-band top is the perfect cell's highest level, moved by r²SCAN's step from its k-point to the true top, and the gap of 0.4 eV is HSE06's by our DFT code.", "The defect is neutral at every Fermi level, with no level found in the gap. No positive state was found to be stable in the gap. No negative state was found to be stable in the gap (though the crossing (0/−1) lies only 0.28 eV inside the conduction band).", "Counting from the valence-band top, the study from r²SCAN+rVV10's energies, in the same gap, has no level in the gap.", "At a charge of 0, it has 1 As at 1.99 Å and 4 Ca at 2.29 to 2.92 Å, where As had 1 As at 2.50 Å and 6 Ca at 3.01 Å (of which 2 Ca are now 3.54 to 3.97 Å away), and lies 0.7 Å off the site.", "The remaining notes are on the crystal's structure and ground state.", "Learned potentials relaxed some other structures of this formula and put them higher, and DFT didn't calculate them, so one may still be lower.", "In r²SCAN+rVV10, a gap as narrow as this crystal's is often half the real one, or less."]}, "run_times": {"this_property": ["Our DFT code, r²SCAN single point, 2 runs (12 atoms): 14 s (36 k-points) and 25 s (441 k-points) on 4 vCPUs (AMD EPYC).", "Our DFT code, r²SCAN single point with band energies (12 atoms, 96 k-points, bands at 65 k-points): 18 s on 16 vCPUs (AMD EPYC).", "Our DFT code, r²SCAN single point with band energies, 2 runs (12 atoms, 96 k-points): 14 s (bands at 6 k-points) and 22 s (bands at 12 k-points) on 4 vCPUs (AMD EPYC).", "Our DFT code, HSE06 single point with band energies (12 atoms, 80 k-points, bands at 2 k-points): 1.9 min on 16 vCPUs (Intel Xeon).", "Our DFT code, r²SCAN single point with band energies (12 atoms, 80 k-points, bands at 4 k-points): 22 s on 4 vCPUs (Intel Xeon).", "Our DFT code, r²SCAN DFPT Γ-point phonons, permittivity and Born charges with their ground state (12 atoms, 96 k-points, 1,400-point k-mesh for the density and further k-points of its own for the field's response): 6.0 min on 16 vCPUs (Intel Xeon).", "pydefect, finite-size charge corrections, 18 runs: 2 s each on 4 vCPUs (AMD EPYC), summing to 36 s.", "Its runs, timed or not, include those on the perfect crystal, and the semilocal search for the defect's structures."]}}